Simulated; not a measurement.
{"material": "amorphous SiO₂/largely crystalline HfO₂ with an oxide layer of 75% P and 25% Ba", "family": "dipole layers between amorphous silica and largely crystalline hafnia", "design": {"dopant": "P", "codopant": "Ba", "share": 25}, "added_cations_1e14_per_cm2": {"Ba": 1.81, "P": 5.44}, "method": "Learned potentials made this structure. NEP89 quenched the two films, and PET-MAD relaxed them, and then, with every mass set to 25 u, melted the middle of the stack at 5000 K, held it at 3200 K for 4.5 ps, cooled it to 1400 K in 9 ps and then to 100 K, and relaxed it. r²SCAN at 500 eV (PAW, Γ point, dipole correction) then relaxed it for up to 12 steps, towards 0.12 eV/Å. Atoms tagged 0 stayed where the potentials put them, and those tagged 2 moved as one body. The undoped stacks' and crystalline oxides' values were calculated beforehand in the DFT code, with the same PAW files. A threshold shift is the vacuum step of a blank, which is the same stack with a layer of HfO₂, less this stack's. In trials with P alone, no chain of bonds joined the silica to the hafnia in 3 of 16 cells. The shift of such a cell is that of two separate faces with the oxide between them, and not of a bonded gate stack.", "check_against_measurements": "This method missed its check: for six elements, differences between mean shifts were 0.32 V off, where 0.25 was allowed and predicting no change gives 0.44. That supports a large change's direction, and not its size. The other quantities are unchecked. No measured shift was compared for Ba. No measured shift was compared for P.", "limits": "There is no silicon channel, gate metal or fixed charge, and the layer was put at the interface by hand. The potentials have no explicit long-range electrostatics. PET-MAD's energies favour large dipoles more than r²SCAN's do, so it probably exaggerates differences between layers. The slab's free faces can set its gap. The melt's height is fixed by an assumed volume for each oxide, which the added thickness mostly repeats.", "note": "This is one small glass. Its step scatters from glass to glass by 0.6 to 1.2 V, depending on the layer, so only the mean of many is a prediction. A state's shares are as the DFT code divides it among the atoms, and another division would give other shares.", "zero_of_the_shifts": "The blank only adds HfO₂ to HfO₂, which should shift nothing, yet its vacuum step lies 0.26 ± 0.05 V from that of the stack with no layer, for an unknown cause. So the zero of these shifts is unsure by about that much, and those from the blank were mostly more negative than the measured ones.", "threshold_shift_of_all_cells_V": {"mean": -0.817, "standard_error": 0.097, "cells": 127, "mean_from_the_stack_with_no_layer": -0.553}, "r2SCAN": {"vacuum_step_hafnia_less_silica_eV": 0.191, "slab_gap_eV": 3.986, "highest_filled_state_shares": {"Si": 0.0, "O": 0.95, "Hf": 0.05, "P": 0.0, "Ba": 0.0}, "lowest_empty_state_shares": {"Si": 0.29, "O": 0.71, "Hf": 0.0, "P": 0.0, "Ba": 0.0}, "threshold_shift_V": -1.986, "largest_force_left_eV_per_angstrom": 0.135, "dopants": {"Ba": {"effective_coordination_number": 4.96, "oxygen_bond_angstrom": 2.636, "share_of_its_oxygens_on_Si": 0.0, "share_of_its_oxygens_on_Hf": 0.36}, "P": {"effective_coordination_number": 3.83, "oxygen_bond_angstrom": 1.534, "share_of_its_oxygens_on_Si": 0.19, "share_of_its_oxygens_on_Hf": 0.33}}, "Si_O_Si_bridges": 46, "oxygens_on_one_Si": 4, "O_O_bonds": 0}, "structure_from_the_learned_potentials": {"cell_angstrom": [10.5, 10.5, 30.0], "elements": "Si O O Si O O Si O O O O O O O O O O O Si Si O Si O O O O Si Si O O Si O O Si Si O Si O Si Si O O O O Si Si O O O O O O O Si Si O O O Si Si Si O O Si O O O Si O O O Si O O O O Hf O O O O Hf O O O O Hf O O O O O O Hf O Hf O O Hf O O O O Hf Hf Hf Hf Hf O Hf Hf Hf Hf O Hf Hf Hf O Hf O O O O Hf O Hf O O O O O O O O O O Hf O O Hf O Hf O O O O O O O O O P O P Ba O O O P O O O P P O O P O Ba", "tags": "0010011010001101100100001001101110110010011110000110110111001001011101011112112111121122221212222122122211212111212211221112211122121222112221121111111111111111111111111", "positions_angstrom": [[9.808, 4.388, 5.952], [6.827, 3.411, 7.746], [9.128, 8.501, 12.865], [0.954, 9.727, 6.4], [6.502, 7.398, 5.404], [4.801, 6.757, 9.886], [2.965, 4.472, 9.076], [2.878, 5.903, 8.308], [8.708, 7.444, 9.719], [0.759, 0.532, 5.414], [5.803, 4.938, 5.956], [9.678, 7.114, 7.408], [5.132, 5.806, 12.19], [3.731, 1.475, 11.585], [9.866, 4.404, 7.567], [3.025, 8.363, 9.107], [9.083, 1.544, 11.958], [4.779, 7.23, 7.241], [6.358, 0.833, 6.388], [7.864, 1.168, 12.969], [8.28, 4.0, 5.558], [10.03, 7.358, 5.844], [0.396, 3.266, 5.459], [7.738, 0.859, 7.286], [6.473, 4.822, 10.055], [0.888, 8.255, 5.718], [6.811, 3.658, 6.15], [10.123, 6.918, 10.349], [2.463, 9.822, 11.192], [4.859, 0.7, 7.104], [0.065, 4.153, 8.985], [2.864, 7.258, 11.566], [5.25, 3.018, 12.835], [3.263, 0.778, 7.538], [5.872, 3.596, 9.095], [3.197, 4.786, 10.674], [3.914, 7.117, 8.584], [10.159, 9.804, 7.422], [5.317, 1.901, 11.642], [6.037, 6.415, 6.599], [4.265, 3.652, 8.565], [6.768, 7.067, 16.526], [5.834, 2.358, 10.16], [1.608, 3.647, 8.859], [3.954, 6.141, 11.159], [0.844, 1.93, 6.264], [7.196, 6.24, 7.758], [6.655, 10.052, 5.407], [10.175, 5.834, 5.278], [1.06, 1.457, 10.832], [0.194, 5.611, 9.655], [2.39, 1.992, 6.827], [0.681, 8.117, 10.318], [2.556, 0.83, 10.64], [7.415, 8.677, 5.801], [8.31, 10.471, 13.954], [9.76, 3.159, 9.973], [3.118, 0.92, 9.137], [9.21, 0.554, 7.933], [8.287, 7.394, 8.176], [9.937, 1.662, 10.594], [6.299, 2.237, 5.543], [8.869, 8.301, 5.156], [2.253, 8.383, 10.548], [10.222, 1.77, 7.464], [7.362, 4.415, 12.483], [6.472, 0.849, 12.145], [6.561, 3.603, 13.631], [7.6, 8.695, 7.443], [9.252, 0.597, 9.554], [2.43, 9.941, 7.068], [6.61, 5.487, 11.554], [4.457, 5.267, 19.272], [6.327, 0.136, 21.117], [6.264, 5.38, 21.127], [6.23, 8.962, 24.832], [6.21, 4.003, 19.426], [2.577, 0.131, 21.137], [2.732, 8.964, 24.834], [2.622, 2.649, 20.83], [0.972, 5.28, 19.42], [9.711, 9.358, 19.61], [6.19, 2.626, 20.96], [4.477, 6.559, 22.83], [4.613, 5.778, 16.479], [9.734, 7.929, 21.026], [4.475, 2.561, 24.406], [9.728, 6.523, 24.791], [0.979, 9.283, 23.021], [2.729, 3.71, 24.844], [9.657, 5.434, 21.183], [6.226, 1.268, 24.777], [9.75, 2.692, 20.99], [2.729, 10.398, 23.301], [0.971, 1.313, 22.821], [6.231, 10.399, 23.304], [4.475, 1.308, 22.82], [0.83, 8.142, 19.056], [9.73, 10.403, 23.307], [9.73, 8.966, 24.839], [4.472, 2.778, 19.152], [4.48, 9.281, 23.015], [7.979, 1.312, 22.825], [4.48, 7.815, 24.411], [0.921, 1.514, 20.719], [7.957, 1.542, 20.711], [0.976, 2.561, 24.411], [2.809, 4.125, 19.449], [6.224, 3.71, 24.834], [1.016, 6.783, 20.683], [7.971, 6.795, 20.673], [9.612, 4.154, 19.544], [7.982, 7.815, 24.411], [6.176, 7.942, 20.746], [6.227, 5.15, 23.31], [2.727, 5.15, 23.316], [4.549, 6.687, 20.682], [0.859, 0.149, 19.196], [0.979, 7.817, 24.416], [9.727, 1.27, 24.782], [8.116, 8.161, 19.045], [2.176, 3.987, 17.462], [0.775, 2.191, 16.345], [9.729, 5.153, 23.317], [7.982, 6.561, 22.829], [2.53, 9.497, 19.306], [9.721, 0.148, 21.198], [4.452, 10.276, 19.532], [7.98, 4.035, 23.024], [7.983, 9.284, 23.018], [2.775, 5.434, 21.198], [2.729, 6.522, 24.787], [4.536, 8.164, 16.048], [2.725, 1.268, 24.772], [0.978, 4.036, 23.029], [6.232, 6.519, 24.782], [6.367, 9.439, 19.301], [4.347, 0.047, 15.293], [4.474, 4.032, 23.019], [7.977, 2.564, 24.411], [9.726, 3.712, 24.843], [4.465, 1.442, 20.689], [3.162, 9.751, 17.358], [0.975, 6.564, 22.833], [7.533, 2.378, 14.001], [8.009, 5.447, 19.166], [10.101, 4.204, 17.386], [0.328, 10.264, 13.645], [6.189, 4.039, 17.314], [0.712, 2.722, 18.906], [9.853, 6.405, 11.878], [8.753, 6.985, 12.83], [5.117, 7.549, 18.395], [0.825, 3.251, 17.391], [9.18, 6.654, 16.705], [8.048, 0.151, 19.203], [7.446, 6.875, 11.931], [5.753, 9.945, 17.331], [5.35, 7.129, 16.928], [7.968, 2.928, 19.205], [8.71, 6.313, 14.13], [6.207, 4.562, 14.887], [9.598, 9.555, 14.083], [5.263, 4.316, 16.156], [9.585, 8.832, 15.379], [2.897, 7.88, 20.493], [4.471, 9.722, 16.526], [4.214, 3.359, 15.756], [2.45, 1.507, 14.615]]}, "structure_after_r2SCAN": {"cell_angstrom": [10.5, 10.5, 30.0], "elements": "Si O O Si O O Si O O O O O O O O O O O Si Si O Si O O O O Si Si O O Si O O Si Si O Si O Si Si O O O O Si Si O O O O O O O Si Si O O O Si Si Si O O Si O O O Si O O O Si O O O O Hf O O O O Hf O O O O Hf O O O O O O Hf O Hf O O Hf O O O O Hf Hf Hf Hf Hf O Hf Hf Hf Hf O Hf Hf Hf O Hf O O O O Hf O Hf O O O O O O O O O O Hf O O Hf O Hf O O O O O O O O O P O P Ba O O O P O O O P P O O P O Ba", "tags": "0010011010001101100100001001101110110010011110000110110111001001011101011112112111121122221212222122122211212111212211221112211122121222112221121111111111111111111111111", "positions_angstrom": [[9.808, 4.388, 5.952], [6.827, 3.411, 7.746], [8.989, 8.357, 12.898], [0.954, 9.727, 6.4], [6.502, 7.398, 5.404], [4.79, 6.719, 9.882], [2.955, 4.466, 9.066], [2.878, 5.903, 8.308], [8.697, 7.428, 9.717], [0.759, 0.532, 5.414], [5.803, 4.938, 5.956], [9.678, 7.114, 7.408], [5.088, 5.736, 12.196], [3.71, 1.391, 11.514], [9.866, 4.404, 7.567], [3.022, 8.355, 9.112], [9.038, 1.49, 11.973], [4.779, 7.23, 7.241], [6.358, 0.833, 6.388], [7.785, 1.051, 12.938], [8.28, 4.0, 5.558], [10.03, 7.358, 5.844], [0.396, 3.266, 5.459], [7.738, 0.859, 7.286], [6.442, 4.723, 10.083], [0.888, 8.255, 5.718], [6.811, 3.658, 6.15], [10.098, 6.876, 10.358], [2.377, 9.789, 11.177], [4.859, 0.7, 7.104], [0.057, 4.124, 8.987], [2.851, 7.232, 11.556], [5.221, 2.935, 12.671], [3.263, 0.778, 7.538], [5.857, 3.536, 9.089], [3.16, 4.769, 10.659], [3.914, 7.117, 8.584], [10.159, 9.804, 7.422], [5.29, 1.782, 11.544], [6.037, 6.415, 6.599], [4.265, 3.652, 8.565], [6.192, 6.934, 16.076], [5.811, 2.229, 10.054], [1.601, 3.635, 8.83], [3.935, 6.109, 11.159], [0.844, 1.93, 6.264], [7.196, 6.24, 7.758], [6.655, 10.052, 5.407], [10.175, 5.834, 5.278], [1.014, 1.433, 10.853], [0.174, 5.579, 9.652], [2.39, 1.992, 6.827], [0.663, 8.063, 10.3], [2.501, 0.788, 10.629], [7.415, 8.677, 5.801], [8.143, 10.328, 13.911], [9.746, 3.125, 9.968], [3.049, 0.897, 9.12], [9.21, 0.554, 7.933], [8.287, 7.394, 8.176], [9.894, 1.632, 10.612], [6.299, 2.237, 5.543], [8.869, 8.301, 5.156], [2.226, 8.345, 10.545], [10.222, 1.77, 7.464], [7.31, 4.319, 12.538], [6.439, 0.73, 12.043], [6.449, 3.451, 13.602], [7.6, 8.695, 7.443], [9.233, 0.576, 9.548], [2.43, 9.941, 7.068], [6.56, 5.367, 11.59], [3.498, 4.924, 19.02], [5.375, -0.28, 20.893], [5.316, 4.959, 20.908], [5.28, 8.529, 24.613], [5.257, 3.607, 19.228], [1.636, -0.295, 20.912], [1.782, 8.532, 24.615], [1.677, 2.245, 20.599], [0.032, 4.897, 19.146], [8.779, 8.963, 19.414], [5.232, 2.215, 20.744], [3.526, 6.126, 22.61], [4.08, 5.567, 16.05], [8.798, 7.52, 20.821], [3.524, 2.129, 24.187], [8.778, 6.09, 24.572], [0.028, 8.851, 22.802], [1.778, 3.277, 24.624], [8.734, 5.016, 20.948], [5.276, 0.836, 24.558], [8.819, 2.277, 20.751], [1.778, 9.966, 23.081], [0.02, 0.881, 22.602], [5.28, 9.967, 23.085], [3.524, 0.876, 22.601], [-0.131, 7.717, 18.826], [8.779, 9.97, 23.088], [8.78, 8.534, 24.619], [3.525, 2.394, 18.935], [3.529, 8.849, 22.796], [7.028, 0.88, 22.605], [3.53, 7.383, 24.191], [-0.01, 1.095, 20.506], [7.006, 1.131, 20.498], [0.026, 2.128, 24.192], [1.872, 3.719, 19.208], [5.273, 3.277, 24.614], [0.065, 6.358, 20.458], [7.027, 6.394, 20.451], [8.664, 3.735, 19.318], [7.031, 7.383, 24.192], [5.203, 7.514, 20.48], [5.276, 4.717, 23.09], [1.777, 4.718, 23.097], [3.598, 6.256, 20.515], [-0.063, -0.259, 18.968], [0.029, 7.385, 24.196], [8.776, 0.838, 24.562], [7.205, 7.762, 18.845], [1.262, 3.519, 17.162], [-0.194, 1.744, 16.131], [8.778, 4.72, 23.098], [7.032, 6.129, 22.609], [1.6, 9.077, 19.064], [8.785, -0.258, 20.986], [3.503, 9.872, 19.308], [7.029, 3.603, 22.804], [7.032, 8.852, 22.799], [1.811, 5.002, 20.967], [1.778, 6.09, 24.568], [3.893, 7.938, 15.667], [1.774, 0.835, 24.552], [0.027, 3.604, 22.81], [5.281, 6.087, 24.562], [5.439, 9.038, 19.052], [3.403, -0.172, 15.156], [3.524, 3.6, 22.799], [7.026, 2.131, 24.191], [8.776, 3.28, 24.624], [3.518, 1.025, 20.474], [2.306, 9.187, 17.125], [0.024, 6.131, 22.614], [7.418, 2.234, 13.98], [7.089, 5.057, 18.947], [9.167, 3.779, 17.159], [0.146, 10.059, 13.741], [5.278, 3.659, 17.134], [-0.188, 2.326, 18.684], [9.838, 6.336, 11.872], [8.699, 6.839, 12.825], [4.51, 7.216, 17.984], [-0.121, 2.815, 17.162], [8.591, 6.41, 16.694], [7.117, -0.248, 18.994], [7.422, 6.738, 11.892], [4.85, 9.71, 17.136], [4.781, 6.929, 16.514], [7.01, 2.533, 19.007], [8.668, 6.104, 14.088], [5.914, 4.304, 14.853], [9.39, 9.386, 14.151], [4.671, 4.097, 15.842], [9.258, 8.659, 15.43], [1.971, 7.449, 20.216], [3.603, 9.405, 16.303], [3.641, 3.278, 15.18], [1.775, 1.562, 14.547]]}, "run_times": ["melt and quench of 2 cells with the learned potential PET-MAD, 64 runs (169 atoms): 2,009 to 7,471 s each on 4 vCPUs (AMD EPYC, Intel Xeon).", "r²SCAN relaxation, 128 runs (169 atoms): 152 to 1,384 s each on 16 vCPUs (AMD EPYC, Intel Xeon).", "HSE06 single point, 4 runs (169 atoms): 619 to 763 s each on 16 vCPUs (AMD EPYC)."]}